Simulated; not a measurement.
{"fragment": "CF3C(O)2CHC(CF3)O", "formula": "C5HO3F6", "face": "Ir(211)", "about": "Part of a network of reactions for the thermal atomic layer deposition of Ir on itself. The slab was cut from the crystal at rev-vdW-DF2's lattice (a = 3.859 Å), and is 8.5 Å thick, with its lowest 50% of atoms held. It has (111) terraces three atoms wide, between (100) steps. In rev-vdW-DF2's tests of this slab with Cl, CO and an adatom, a finer k-mesh than the energies' moved an energy of adsorption by up to 0.008 eV (0.4%), a wider cell (where the site was the same) by 0.009 eV (0.5%), and more held layers by 0.02 eV (1.2%), where the percentages are of those energies' mean size.", "method": "Plane-wave PAW DFT. rev-vdW-DF2 made the structures and vibrations, from starts that learned potentials proposed, and r²SCAN+rVV10, optB88-vdW and RPBE are single points on those structures. optB88-vdW is close kin to rev-vdW-DF2, so their agreement shows little, and RPBE has no dispersion, so it binds large fragments too weakly. A star marks what is adsorbed. Each fragment is alone in its cell on a clean face, where a film that grows is crowded and rough. Energies are electronic, with no zero-point energy unless they say so. The slab is Ir120, with its lowest 60 atoms held, in a cell of 1.82 nm² by 25 Å, with a dipole correction. Its k-mesh is 2×2 shifted for structures and 2×2 shifted for energies, which are extrapolated from a Gaussian smearing of 0.2 eV. Each energy had a search for lower electronic states. rev-vdW-DF2's also tested for a magnet, and the other methods have spin only where it found one. Free molecules and solids were relaxed in rev-vdW-DF2 too, in cells and meshes of their own, and each method has one cutoff for them and the slab. Atoms count as bonded within 1.22 times the sum of their covalent radii plus 0.1 Å, and hollows of different stacking aren't told apart. Wavenumbers are with the slab held still, so by the reduced mass the stretch of a bond to one of its atoms is too low, by up to about half where that atom is much the lighter.", "search": "The learned potential PET-MAD relaxed 112 starts, which were made by docking it at random sites. It then tried 96 changes to the lowest. Another learned potential relaxed 144 more starts. DFT relaxed 4 of the proposed structures.", "known_errors": ["Against 9 binding energies of H, O and small molecules on Ru, Rh and Ir, derived from measurements, the mean absolute error was 0.33 eV (29% of the mean size) in rev-vdW-DF2, 0.49 (43%) in r²SCAN+rVV10, 0.33 (29%) in optB88-vdW and 0.29 (25%) in RPBE. In rev-vdW-DF2, all of them were too strong. RPBE's error is mostly that of NH₃ and two alkanes, which it binds too weakly or not at all. In rev-vdW-DF2, 7 differences between them of over 0.2 eV (0.61 on average) were 25% off, and 100% had the right sign. So rev-vdW-DF2 missed our pass mark (0.2 eV and 25%, with differences under 50% off and 85% right in sign). Trends between faces are barely tested. No measured case had a halogen, a precursor or a large ligand, or was on Mo or a compound.", "A random 75 early fragments were searched again, about three times as hard and from another seed. In rev-vdW-DF2 that found a state over 0.1 eV lower (3% of a mean formation energy) in 6 of them, by at most 0.8 eV. The larger ones among them had had about 50 to 65 starts on PET-MAD, where later ones have 112."], "first_starts_that_became_something_else_on_PET-MAD": {"hfac* + O*": 33, "cyclo[C(CF3)(O)CH(C(CF3)(O))O]*": 13, "CHC(CF3)O* + CF3C(O)O*": 3, "CF2C(O)CHC(CF3)O* + F* + O*": 1, "others": 3}, "formation_energy_eV": {"reaction": "3 H2O(g) + 5 CH4(g) + 6 HF(g) → CF3C(O)2CHC(CF3)O* + 15.5 H2(g)", "rev-vdW-DF2": 8.51, "r²SCAN+rVV10": 8.82, "optB88-vdW": 8.2, "RPBE": 12.0, "range": "3.80 eV, 41% of their mean size (0.62 eV without RPBE)", "signs": "agree"}, "in_rev-vdW-DF2": {"bonded": "O to 1 Ir (×3); C to 1 Ir (×2)", "bonds_to_the_slab_Å": {"O1–Ir(s)": [1.99], "C2–Ir(s)": [2.14], "C3–Ir(s)": [2.12], "O6–Ir(s)": [1.95], "O7–Ir(s)": [2.02]}, "own_bonds_Å": {"O1–C2": 1.38, "C2–C3": 1.45, "C3–C5": 1.55, "C5–O6": 1.41, "C5–O7": 1.4, "C5–C8": 1.56, "C8–F9": 1.35, "C8–F10": 1.35, "C8–F11": 1.34, "C2–C12": 1.53, "C12–F13": 1.35, "C12–F14": 1.35, "C12–F15": 1.34}, "bader_charge_e": -1.38, "bader_charges_e": {"O1": -0.91, "C2": 0.49, "C3": -0.11, "C5": 1.05, "O6": -0.9, "O7": -0.91, "C8": 1.78, "F9": -0.62, "F10": -0.62, "F11": -0.62, "C12": 1.79, "F13": -0.64, "F14": -0.61, "F15": -0.63}, "work_function_eV": {"clean": 5.53, "with_it": 6.08}, "d_band_centre_of_the_bonded_atoms_when_clean_eV": -2.0, "largest_move_of_a_slab_atom_Å": 0.1, "wavenumbers_cm-1": "45 53 55 63 68 76 110 154 180 202 222 229 286 305 326 367 413 473 502 507 514 520 538 547 589 636 656 687 699 743 806 884 928 992 999 1026 1076 1102 1114 1133 1145 1215 1278 1318 2999", "poses_and_their_eV_above_it_on_the_structures_mesh": [["O to 1 Ir (×3); C to 1 Ir (×2)", 0.0], ["O to 1 Ir (×3); C to 1 Ir (×2)", 0.14], ["O to 1 Ir (×3); C to 1 Ir", 0.25], ["O to 1 Ir; C to 1 Ir (×2); O to 2 Ir (×2)", 0.51]], "structure_Å": "O1 0.00 0.00 1.95; C2 -0.23 1.36 1.99; C3 -1.63 1.76 1.92; H4 -2.31 0.91 2.01; C5 -2.42 3.07 2.15; O6 -1.69 4.24 1.92; O7 -3.56 2.97 1.35; C8 -2.93 3.16 3.63; F9 -1.88 3.24 4.47; F10 -3.64 2.05 3.96; F11 -3.71 4.23 3.81; C12 0.90 2.07 2.73; F13 2.11 1.67 2.26; F14 0.85 1.75 4.04; F15 0.84 3.41 2.63; Ir(s) -0.23 -0.69 0.09; Ir(s) -0.76 1.94 0.00; Ir(s) -1.29 4.70 0.07; Ir(s) -3.21 2.91 -0.64"}, "run_times": ["a search for a fragment's poses with the learned potential PET-MAD (135 atoms): 2,243 s on 16 vCPUs (Intel Xeon).", "relaxations with a learned potential, and not DFT (135 atoms): 33 s on one shared H100.", "rev-vdW-DF2 relaxation of a slab, 5 runs (120 to 135 atoms): 117 to 852 s each on 16 vCPUs (AMD EPYC, Intel Xeon).", "rev-vdW-DF2 single point on a slab, with a search for lower electronic states, 3 runs (120 to 135 atoms): 74 to 692 s each on 16 vCPUs (AMD EPYC).", "r²SCAN+rVV10 single point on a slab, with a search for lower electronic states, 2 runs (120 to 135 atoms): 294 s each on 16 vCPUs (AMD EPYC).", "optB88-vdW single point on a slab, with a search for lower electronic states, 2 runs (120 to 135 atoms): 106 to 108 s each on 16 vCPUs (AMD EPYC).", "RPBE single point on a slab, with a search for lower electronic states, 2 runs (120 to 135 atoms): 81 to 103 s each on 16 vCPUs (AMD EPYC, Intel Xeon).", "rev-vdW-DF2 force constants of an adsorbate by finite differences in the DFT code, 3 runs (135 atoms): 1,175 to 3,762 s each on 16 vCPUs (AMD EPYC, Intel Xeon)."]}